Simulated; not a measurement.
{"formula": "La4MgTe7", "space_group": "Cm", "property": "effective masses", "method": {"name": "r²SCAN+rVV10 without spin–orbit coupling or phonons, as the bare bands' conductivity masses, averaged over each edge's carriers at 300 K", "program": "The DFT code and BoltzTraP2 26.3.1", "known_error": "In our tests against HSE06 with spin–orbit coupling, r²SCAN's mean masses were 8% off for the electrons of 12 semiconductors and 13% off for the holes of nine, which were mostly too light."}, "notes": ["A carrier's mass is the harmonic mean over directions.", "The distance to the next band is the least at one k-point, among the states within 0.1 eV of the edge.", "Spin–orbit coupling on its heavy atoms can change the masses markedly.", "Coordinates of k are in the reciprocal axes of the conventional cell.", "The remaining notes are on the crystal's structure and ground state.", "Without spin–orbit coupling, a narrow gap in r²SCAN+rVV10 of a compound of Sb, Te, Hg or Tl can be too wide as well as too narrow.", "With spin–orbit coupling a gap in r²SCAN+rVV10 is usually too narrow, so it needn't be nearer the real one than the gap without."], "caution": "The crystal's structure or ground state is in some doubt; see the notes after the results.", "structure": {"cell": {"a": 14.666, "b": 4.437, "c": 13.21, "beta": 105.39}, "sites": [["La", "2a", 0, 0, 0], ["La", "2a", 0.1027, 0, 0.4503], ["La", "2a", 0.3085, 0, 0.2224], ["La", "2a", 0.6946, 0, 0.8117], ["Mg", "2a", 0.8714, 0, 0.5808], ["Te", "2a", 0.0287, 0, 0.7722], ["Te", "2a", 0.2691, 0, 0.6629], ["Te", "2a", 0.3359, 0, 0.9658], ["Te", "2a", 0.4631, 0, 0.4903], ["Te", "2a", 0.6614, 0, 0.0648], ["Te", "2a", 0.7305, 0, 0.3725], ["Te", "2a", 0.964, 0, 0.2241]], "relaxed_in": "r²SCAN+rVV10", "starting_structure": "a calculated one from the Alexandria database"}, "values": {"electron_mass_mₑ": 0.61, "electron_masses_by_direction_mₑ": {"along b": 0.34, "at 3° from a": 0.7, "at 3° from the normal to the ab plane": 1.9}, "electron_density_of_states_mass_mₑ": 0.71, "effective_density_of_conduction_states_at_300_K_per_cm3": 1.5e+19, "conduction_bottom_at": "zone-boundary point k = (1, 0, 0)", "distance_to_the_next_conduction_band_eV": 0.28, "hole_mass_mₑ": 0.58, "hole_masses_by_direction_mₑ": {"at 2° from the normal to the ab plane": 0.27, "at 2° from a": 1.3, "along b": 1.4}, "hole_density_of_states_mass_mₑ": 0.74, "effective_density_of_valence_states_at_300_K_per_cm3": 1.6e+19, "valence_top_at": "Γ", "distance_to_the_next_valence_band_eV": 0.23}, "ground_state": {"method": "r²SCAN+rVV10", "program": "dft", "energy_above_hull_meV_per_atom": 63, "magnetic_order": "none"}, "notes_on_the_results": {"notes": ["The remaining notes are on the crystal's structure and ground state.", "The crystal's relaxation moved far from the starting structure."]}, "run_times": {"this_property": ["r²SCAN+rVV10 single point with band energies, 6 runs (12 atoms, 80 k-points): from 16 s (bands at 39 k-points) to 68 s (bands at 255 k-points) on 16 vCPUs (AMD EPYC), summing to 4.9 min.", "BoltzTraP2, band interpolation and Boltzmann transport (12 atoms, 5 bands, 677 irreducible k-points): 21 s on 4 vCPUs (AMD EPYC).", "Together these used 80 vCPU-minutes."]}}